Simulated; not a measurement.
{"formula": "NaOH", "space_group": "P2_1/m", "property": "electronic permittivity and Born charges", "method": {"name": "HSE06 perturbation theory, with the ions held, on the structure from r²SCAN+rVV10", "program": "dft", "known_error": "In our tests of HSE06 on 19 crystals without moments, the electronic permittivity was typically 2% from the measured one, and at worst 35% too low, but no tested crystal was molecular or hydrogen-bonded."}, "notes": ["The indices and the reflectance, at normal incidence, hold well below the gap and above the vibrations, and the polarisability is by Clausius and Mossotti's relation. A single permittivity is a mean over directions, and the single index and the reflectance follow from the mean electronic permittivity. The principal indices are listed lowest first, and the birefringence is their spread.", "Tensors have x along a and y in the plane of a and b, and a Born tensor is that of the atom at its site's listed position, with a row for each direction of the field.", "The remaining notes are on the crystal's structure and ground state.", "The gap in r²SCAN+rVV10 is typically 20 to 30% too narrow, by our tests."], "caution": "Some of these results are doubtful; see the notes after them.", "structure": {"cell": {"a": 3.328, "b": 3.47, "c": 5.14, "beta": 101.31}, "sites": [["Na", "2e", 0.1919, 0.25, 0.301], ["O", "2e", 0.2914, 0.25, 0.758], ["H", "2e", 0.5072, 0.25, 0.9131]], "relaxed_in": "r²SCAN+rVV10", "starting_structure": "a calculated one from the Materials Project"}, "values": {"electronic_permittivity": 2.22, "refractive_index": 1.49, "principal_refractive_indices": [1.465, 1.502, 1.507], "birefringence": 0.042, "reflectance_below_the_gap": 0.039, "electronic_polarisability_Å3_per_formula_unit": 2.01, "electronic_permittivity_tensor": [[2.18, 0, -0.05], [0, 2.27, 0], [-0.05, 0, 2.23]], "born_charges_e": [{"site": "Na", "mean": 1.03, "tensor": [[1.02, 0, -0.01], [0, 1.0, 0], [-0.01, 0, 1.06]]}, {"site": "O", "mean": -1.33, "tensor": [[-1.24, 0, 0.11], [0, -1.45, 0], [0.1, 0, -1.28]]}, {"site": "H", "mean": 0.3, "tensor": [[0.22, 0, -0.1], [0, 0.45, 0], [-0.09, 0, 0.23]]}]}, "measured": ["Measured on NaOH (orthorhombic, Cmcm): refractive index 1.457 (at 589 nm, least principal value).", "Measured on NaOH (orthorhombic, Cmcm): refractive index 1.472 (at 589 nm, greatest principal value)."], "ground_state": {"method": "r²SCAN+rVV10", "program": "dft", "energy_above_hull_meV_per_atom": 10, "magnetic_order": "none"}, "notes_on_the_results": {"notes": ["The structure's stability wasn't tested in HSE06. In r²SCAN+rVV10 a vibration at Γ is imaginary, at 143i cm⁻¹.", "The remaining notes are on the crystal's structure and ground state.", "The crystal lies 10 meV per atom above another structure of this formula, one from the Materials Project in space group Pbcm."]}, "run_times": {"this_property": ["HSE06 single point (6 atoms, 48 k-points): 7 s on 16 vCPUs (AMD EPYC).", "HSE06 DFPT permittivity and Born charges with their ground state (6 atoms, 48 k-points, further k-points of its own for the field's response): 15 s on 16 vCPUs (AMD EPYC).", "Together these used 5.9 vCPU-minutes."]}}